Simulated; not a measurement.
{"formula": "Nb2O5", "space_group": "C2/c", "property": "point defect", "of": {"defect": "Cl on O's site", "site": ["O", "8f", 0.1099, 0.4453, 0.9733]}, "method": {"name": "HSE06 supercell at one k-point, with the atoms relaxed from where r²SCAN left them after a search in PBEsol, and corrected for its size, with r²SCAN's changes of energy in a larger supercell of 168 atoms", "program": "VASP 6.6.1, with our DFT code for the band gap and the permittivities, and pydefect 0.10.1 for the correction", "known_error": "Twenty donors' levels were 0.13 eV from measured ones on average, but the eight deeper than 0.1 eV were 0.3 off and the worst 1.2; those tests had no larger supercell and no relaxation in the hybrid."}, "notes": ["Only the nearest neighbours are listed, so longer bonds may be left out. An element's sites are numbered in the order in which the structure lists them.", "In such a compound of Nb, HSE06's gap may be too wide as well as too narrow, and the levels' depths err with it.", "The remaining notes are on the crystal's structure and ground state.", "In a wide-gap oxide of Ti, V, Nb, Ta, Mo or W, the gap in r²SCAN is typically 0 to 15% below the measured edge of absorption, by our tests."], "values": {"host_band_gap_eV": 4.1, "stable_charges": [1, 0], "further_charges_may_be_stable": true, "transition_levels": [{"charges": "+1/0", "above_valence_band_eV": 3.5, "below_conduction_band_eV": 0.6}], "capture_of_a_carrier": {"charge_before": 0, "captures": "hole", "zero_phonon_line_eV": 3.5, "relaxation_energy_eV": 0.7, "mean_phonon_energy_meV": 86, "huang_rhys_factor": 8.2, "classical_barrier_to_nonradiative_capture_eV": 2.77, "emission_peak_if_radiative_eV": 2.8, "emission_width_at_300_K_eV": 0.6}}, "structure": {"cell": {"a": 12.795, "b": 4.893, "c": 5.579, "beta": 104.56}, "sites": [["Nb", "8f", 0.1403, 0.2423, 0.251], ["O", "4e", 0, 0.1058, 0.25], ["O", "8f", 0.1099, 0.4453, 0.9733], ["O", "8f", 0.2055, 0.07, 0.6281]], "relaxed_in": "r²SCAN", "starting_structure": "a measured one from the Crystallography Open Database"}, "ground_state": {"method": "r²SCAN", "program": "our DFT code", "energy_above_hull_meV_per_atom": 0, "magnetic_order": "none"}, "notes_on_the_results": {"notes": ["Charges from +1 to −1 were calculated, in a supercell of 70 atoms whose images lie 9.7 Å apart. There, at one mean-value k-point, away from Γ, VASP relaxed 24 defect structures with PBEsol, and then, with r²SCAN, the best at each charge that the defect held. A relaxation stops, often at its first step in the second functional, once it is predicted to gain under 4 meV more in the first or 8 meV in the second, and that gain is counted. One that runs out of steps may have up to 50 meV left. The size correction (after Kumagai and Oba) uses a static permittivity of 17 to 58 by axis. Each of three sites of O had its own search through the charges. The numbers here are for the site O2, on which the defect costs least in r²SCAN, to within 0.05 eV, at a charge of 0.", "VASP then relaxed the perfect cell and four of the defect's structures in HSE06, on the same lattice. The perfect cell's atoms moved by up to 0.05 Å, which gained 0.19 eV, and the defect's structures were given the same moves beforehand. The valence-band top is the perfect cell's highest level, moved by r²SCAN's step from its k-point to the true top. The gap of 4.10 eV is HSE06's by our DFT code on r²SCAN's structure, plus the 0.03 eV by which relaxing widened it at the cell's k-point.", "With r²SCAN, VASP also relaxed the states that are stable or nearly so in a larger supercell, of 168 atoms whose images lie 12.8 Å apart, and corrected them likewise. That changed their energies by −0.04 eV at +1 and −0.06 eV at 0. HSE06 wasn't run in that cell, and its energies at those charges are given the same changes.", "As the Fermi level rises through the gap, the defect's charge goes from +1 to 0. (+1/0) lies 3.50 eV above the valence-band top and 0.60 eV below the conduction-band bottom. No negative state was found to be stable in the gap (but no starting structure put a second electron into the first one's distortion).", "Counting from the valence-band top, the study from r²SCAN's energies, in HSE06's gap of 4.07 eV on r²SCAN's structure, has (+1/0) at 3.51 eV. That study's energy at a charge of 0 isn't plain r²SCAN's, whose self-interaction tends to spread a carrier. The trapped electron's energy is taken from its orbital, as calculated in the same structure without that carrier.", "At a charge of +1, it has 2 Nb at 2.37 to 2.44 Å and 7 O at 2.78 to 2.89 Å, where O had 2 Nb at 1.78 to 2.07 Å and 5 O at 2.70 to 2.98 Å, and lies 0.5 Å off the site. At a charge of 0, with one unpaired electron and 69% of the atoms' spin on one Nb, it has 2 Nb at 2.37 to 2.45 Å and 6 O at 2.75 to 2.85 Å, where O had 2 Nb at 1.78 to 2.07 Å and 4 O at 2.70 to 2.98 Å, and lies 0.6 Å off the site.", "The defect's own relaxation in HSE06 gained 0.01 eV at +1 and 0.02 eV at 0. With self-interaction taken out, the study in r²SCAN traps an electron 0.56 eV from the conduction-band bottom, at a charge of 0. Methods can differ by half an eV or more on such a carrier, even on one structure.", "At a charge of 0 the defect can capture a hole from the valence-band top, which frees 3.50 eV. The atoms then move, by 1.4 amu^½ Å in mass-weighted distance, and give 0.70 eV to phonons, so the emission peaks at 2.80 eV. Of that relaxation, 0.28 eV is the correction for the cell's size, mostly for the ions' polarisation beyond it. The motion and its forces are only those within the cell. By the forces that set off that motion, the phonons' mean energy is 86 meV, and so the Huang–Rhys factor is 8.2. That makes the band 0.58 eV wide at half its height in the cold, and 0.60 eV at 300 K. The two states' parabolas cross 2.8 eV up, which is the classical barrier to capture without light. Any error in HSE06's gap passes into these energies. Stiff modes rule the phonons' mean energy, so the Huang–Rhys factor is a lower bound. In our one test, HSE06 put the emission of C in GaN 0.6 eV too low.", "The levels on the other sites are only for information, and are from r²SCAN's energies in the first supercell, counted from HSE06's valence-band top. On O1 it costs 0.15 eV less in mid-gap, and has (+1/0) at 3.74 eV. On O3 it costs 0.47 eV more in mid-gap, and has (+1/0) at 3.69 eV.", "These further numbers aren't settled. A state at a charge of −1 isn't counted, since a carrier is held only weakly or loosely, and a distortion that wasn't calculated might trap it. If it is counted, then by HSE06's own states, at +1, 0 and −1, (0/−1) lies 0.01 eV below the conduction-band bottom. The energy of so spread an electron depends on the cell. At its one k-point, the perfect crystal's lowest empty level lies 0.03 eV above the conduction-band bottom, and the electron gains up to 0.15 eV by exchange with itself."]}, "run_times": {"this_property": ["Our DFT code, r²SCAN single point (14 atoms, 60 k-points): 4 s on 4 vCPUs (AMD EPYC).", "Our DFT code, HSE06 single point with band energies (14 atoms, 36 k-points, bands at 7 k-points): 54 s on 16 vCPUs (AMD EPYC).", "Our DFT code, r²SCAN single point with band energies (14 atoms, 120 k-points, bands at 4 k-points): 5 s on 4 vCPUs (AMD EPYC).", "Our DFT code, r²SCAN DFPT Γ-point phonons, permittivity and Born charges with their ground state (14 atoms, 60 k-points, 60-point k-mesh for the density and further k-points of its own for the field's response): 16 s on 16 vCPUs (AMD EPYC).", "pydefect, finite-size charge corrections, 39 runs: 2 to 4 s each on 4 vCPUs, summing to 89 s.", "Its runs, timed or not, include those on the perfect crystal, and the semilocal search for the defect's structures."]}}